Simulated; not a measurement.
{"formula": "FeCo2Ga4", "space_group": "I4/mmm", "property": "plasma frequency and Fermi velocity", "method": {"name": "r²SCAN", "program": "The DFT code and BoltzTraP2 26.3.1", "known_error": "In our tests on 28 metals, its plasma frequencies missed the measured ones by 13% in the median and were mostly too high, most of all in the magnets Fe and FeSn, at 1.7 and 2.6 times the measured."}, "notes": ["BoltzTraP2 interpolated the bands from 550 irreducible k-points. The sums over the Fermi surface are at 300 K, without spin–orbit coupling. The plasma frequency is Drude's, unscreened. All electrons are taken to have one mean free path λ, which isn't calculated. Correlations that make electrons heavier are left out.", "These are the figures of the magnetic order that is given, and can change much with that order.", "The remaining notes are on the crystal's structure and ground state.", "r²SCAN puts the magnetic metals Cr, Fe and Co too low in energy beside many of their compounds, so one that has been made can seem unstable, most of all where that element is among its competing phases.", "r²SCAN can give a metal moments that are too large, or that the real one lacks, and can choose the wrong order."], "values": {"plasma_frequency_eV": 2.89, "rms_fermi_velocity_1e5_m_per_s": 3.71, "resistivity_times_mean_free_path_1e-16_ohm_m2": 25.1, "lowest_plasma_frequency_eV": 2.81, "highest_plasma_frequency_eV": 2.94, "resistivity_times_mean_free_path_along_best_axis_1e-16_ohm_m2": 23.3, "resistivity_times_mean_free_path_along_worst_axis_1e-16_ohm_m2": 29.8, "spin_polarisation_of_current_percent": -42}, "structure": {"cell": {"a": 5.677, "c": 5.766}, "sites": [["Fe", "2a", 0, 0, 0], ["Co", "4c", 0, 0.5, 0], ["Ga", "8f", 0.25, 0.25, 0.25]], "relaxed_in": "r²SCAN", "starting_structure": "a calculated one from the Alexandria database"}, "ground_state": {"method": "r²SCAN", "program": "dft", "energy_above_hull_meV_per_atom": 78, "magnetic_order": "ferrimagnetic"}, "notes_on_the_results": {"notes": ["The plasma frequency is 2.94 eV in the ab plane and 2.81 along c, with a root mean square of 2.89.", "The resistivity times λ is 23.3 × 10⁻¹⁶ Ω m² in the ab plane and 29.8 along c, with a harmonic mean of 25.1.", "The mean plasma frequency is 1.56 eV for the majority spin and 2.44 eV for the minority spin, which add in squares. In these sums the two spins have 0.06 and 0.25 states per eV and atom, with root-mean-square velocities of 4.70 and 3.45 × 10⁵ m/s. With one relaxation time, the current's spin polarisation is 42%, in favour of the minority spin."]}, "run_times": {"this_property": ["r²SCAN single point with band energies, 5 runs (7 atoms, 864 k-points, spin-polarised): from 8 s (bands at 84 k-points) to 16 s (bands at 320 k-points) on 16 vCPUs (AMD EPYC), summing to 64 s.", "BoltzTraP2, band interpolation and Boltzmann transport, 3 runs (7 atoms, 10 bands): from 5 s (84 irreducible k-points) to 9 s (550 irreducible k-points) on 4 vCPUs (AMD EPYC), summing to 22 s.", "Together these used 19 vCPU-minutes."]}}